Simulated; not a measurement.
{"formula": "Sr2RhZn4Ga3", "space_group": "P-4m2", "property": "Bader charges", "method": {"name": "r²SCAN, with Bader's analysis of the density", "program": "our DFT code", "known_error": "In our tests on over 100 crystals, our DFT code's and VASP's mean charges of an element differed by 0.01 e in the median, and by about 0.3 e at most, in perchlorates, where our DFT code's match a calculation with all the electrons."}, "notes": ["Sites are numbered by element in the order of the structure's list, and are given only where an element's atoms differ by 0.05 e or more.", "A Bader charge is not an oxidation state: in a salt it's usually smaller, and in an alloy it also counts how the atoms share the space.", "Our own script averages the atoms' charges, and gives any maximum of the density on a bond between two like atoms of a non-metal or metalloid to those atoms.", "Electrons between the atoms, as in an electride, count as an atom's unless the density has a maximum there."], "structure": {"cell": {"a": 4.278, "c": 10.76}, "sites": [["Sr", "2g", 0, 0.5, 0.2469], ["Rh", "1a", 0, 0, 0], ["Zn", "1c", 0.5, 0.5, 0.5], ["Zn", "1d", 0, 0, 0.5], ["Zn", "2g", 0, 0.5, 0.873], ["Ga", "1b", 0.5, 0.5, 0], ["Ga", "2g", 0, 0.5, 0.6329]], "relaxed_in": "r²SCAN", "starting_structure": "a calculated one from the Alexandria database"}, "values": {"mean_charges_e": {"Sr": 1.37, "Rh": -0.81, "Zn": -0.18, "Ga": -0.41}, "charges_of_unlike_sites_e": {"Ga1": -0.15, "Ga2": -0.54}, "mean_basin_volumes_Å3": {"Sr": 18.7, "Rh": 23.0, "Zn": 18.1, "Ga": 21.4}}, "ground_state": {"method": "r²SCAN", "program": "our DFT code", "energy_above_hull_meV_per_atom": 88, "magnetic_order": "none"}, "run_times": {"this_property": ["Our DFT code, r²SCAN single point with Bader charges (10 atoms, 432 k-points): 51 s on 4 vCPUs (Intel Xeon)."]}}